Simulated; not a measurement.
{"formula": "C16H20CuMo6N6O22", "space_group": "P-1", "property": "one free layer's structure and bands, and the energy to peel it off the crystal", "method": {"name": "r²SCAN+rVV10, with HSE06 for the gap that is marked so", "program": "dft", "known_error": "Layers with moments or a Hubbard U are all but untested against measurement, and in our tests of r²SCAN+rVV10 on others its exfoliation energies lay within the wide scatter of measurements for three crystals and 35% under the one measurement for a fourth, the gaps of 11 monolayers were on average a fifth narrower than tunnelling spectra give on a substrate (which itself narrows them), and the ionisation energies of three dichalcogenides were within 0.15 eV of the usual values on a substrate, so that with the narrow gaps their affinities came out 0.4 to 0.6 eV too large, while wide-gap BN's ionisation energy was 1.5 eV too small. Those tests were all without HSE06."}, "notes": ["The layers touch through hydrogen atoms and may be held by hydrogen bonds, which hold none of the crystals in our tests.", "Here k is in the reciprocal vectors of the layer's cell.", "The layer's values leave out spin–orbit coupling.", "The free layer keeps the order of spins that it has within the crystal, and no other was tried.", "The shortest contact between the crystal's layers is O–H.", "The layer was relaxed with about 14 Å of vacuum between its images, keeping its symmetry, and wasn't tested for distortions or unstable vibrations. Its cell is converged to about 0.3% by its stress, with any steps made between relaxations in fixed cells.", "The space group and the ground state are the bulk crystal's, as are the sizes of the errors in the later notes, though their warnings about the method hold for the layer too.", "The remaining notes are on the crystal's structure and ground state.", "r²SCAN binds monovalent Cu in oxides too weakly against divalent Cu and the metal, by about 0.1 eV for each Cu atom in our test against measurement. So it makes Cu₂O unstable against CuO and Cu, though the real one is stable.", "Without a U, the gap in r²SCAN+rVV10 of a compound with moments on an open d shell can be several times too narrow.", "r²SCAN+rVV10 can choose the wrong magnetic order, or give one to a crystal that really has none."], "caution": "Some of these results are doubtful; see the notes after them.", "values": {"exfoliation_energy_meV_per_Å2": 37.2, "exfoliation_energy_meV_per_atom": 41, "exfoliation_energy_without_relaxing_the_layer_meV_per_Å2": 44.8, "layer_band_gap_eV": 1.38, "layer_gap_is_direct": null, "layer_least_direct_gap_within_one_spin_eV": 1.39, "layer_least_direct_gap_at": "k = (0, 0.5)", "layer_band_gap_hse06_eV": 3.54, "layer_ionisation_energy_eV": 4.37, "layer_electron_affinity_eV": 2.98, "layer_magnetic_order": "ferromagnetic", "layer_net_moment_μB_per_formula_unit": 1.0, "layer_thickness_between_outermost_nuclei_Å": 11.52, "layer_strain_when_freed_percent": {"least": -0.2, "greatest": 1.2}, "layer_spacing_in_the_crystal_Å": 9.28, "shortest_contact_between_layers_Å": 2.06}, "structure": {"free_layer": {"layer_group_in_its_standard_setting": "p-1", "cell": {"a": 7.608, "b": 10.427, "gamma": 92.91}, "columns": ["element", "x", "y", "height_Å", "moment_within_its_sphere_μB"], "atoms": [["Cu", 0.0, 0.0, 0.0, 0.72], ["Mo", 0.2592, 0.5911, -1.771, 0.0], ["Mo", 0.9766, 0.3559, -0.959, 0.0], ["Mo", 0.4767, 0.3432, -0.814, 0.0], ["Mo", 0.5233, 0.6568, 0.814, 0.0], ["Mo", 0.0234, 0.6441, 0.959, 0.0], ["Mo", 0.7408, 0.4089, 1.771, 0.0], ["C", 0.4725, 0.5999, -5.152, 0.0], ["C", 0.5258, 0.7176, -4.648, 0.0], ["C", 0.7041, 0.5018, -4.039, 0.0], ["C", 0.6683, 0.7273, -3.757, 0.0], ["C", 0.7616, 0.6173, -3.504, 0.0], ["C", 0.6419, 0.9669, -3.163, 0.0], ["C", 0.7112, 0.846, -3.069, 0.0], ["C", 0.7305, 0.0417, -2.201, 0.0], ["C", 0.2695, 0.9583, 2.201, 0.0], ["C", 0.2888, 0.154, 3.069, 0.0], ["C", 0.3582, 0.0331, 3.163, 0.0], ["C", 0.2384, 0.3827, 3.504, 0.0], ["C", 0.3317, 0.2727, 3.757, 0.0], ["C", 0.2959, 0.4982, 4.039, 0.0], ["C", 0.4742, 0.2824, 4.648, 0.0], ["C", 0.5275, 0.4001, 5.152, 0.0], ["O", 0.2506, 0.5225, -3.328, 0.0], ["O", 0.9516, 0.3197, -2.606, 0.0], ["O", 0.5169, 0.3156, -2.471, 0.0], ["O", 0.2615, 0.7549, -2.056, 0.0], ["O", 0.2167, 0.9964, -1.213, 0.03], ["O", 0.0183, 0.5557, -1.183, 0.0], ["O", 0.4898, 0.5636, -1.153, 0.0], ["O", 0.2412, 0.3916, -0.876, 0.0], ["O", 0.7389, 0.3731, -0.493, 0.0], ["O", 0.0076, 0.2094, -0.177, 0.01], ["O", 0.4469, 0.1921, -0.143, 0.0], ["O", 0.5531, 0.8079, 0.143, 0.0], ["O", 0.9925, 0.7906, 0.177, 0.01], ["O", 0.2611, 0.6269, 0.493, 0.0], ["O", 0.7588, 0.6084, 0.876, 0.0], ["O", 0.5102, 0.4364, 1.153, 0.0], ["O", 0.9817, 0.4443, 1.183, 0.0], ["O", 0.7833, 0.0036, 1.213, 0.03], ["O", 0.7385, 0.2451, 2.056, 0.0], ["O", 0.4831, 0.6844, 2.471, 0.0], ["O", 0.0484, 0.6803, 2.606, 0.0], ["O", 0.7494, 0.4775, 3.328, 0.0], ["N", 0.5615, 0.4957, -4.836, 0.0], ["N", 0.8347, 0.8545, -2.096, 0.0], ["N", 0.8455, 0.9711, -1.558, 0.05], ["N", 0.1545, 0.0289, 1.558, 0.05], ["N", 0.1653, 0.1455, 2.096, 0.0], ["N", 0.4385, 0.5043, 4.836, 0.0], ["H", 0.3566, 0.5838, -5.761, 0.0], ["H", 0.5067, 0.4077, -5.049, 0.0], ["H", 0.4488, 0.7993, -4.861, 0.0], ["H", 0.5394, 0.9967, -3.818, 0.0], ["H", 0.7653, 0.413, -3.812, 0.0], ["H", 0.8724, 0.6169, -2.824, 0.0], ["H", 0.7169, 0.1411, -1.952, 0.0], ["H", 0.8994, 0.7855, -1.597, 0.0], ["H", 0.2534, 0.9092, -1.417, 0.0], ["H", 0.3159, 0.0471, -0.834, 0.0], ["H", 0.6841, 0.9529, 0.834, 0.0], ["H", 0.7466, 0.0908, 1.417, 0.0], ["H", 0.1006, 0.2145, 1.597, 0.0], ["H", 0.2831, 0.8589, 1.952, 0.0], ["H", 0.1276, 0.3831, 2.824, 0.0], ["H", 0.2347, 0.587, 3.812, 0.0], ["H", 0.4606, 0.0033, 3.818, 0.0], ["H", 0.5512, 0.2007, 4.861, 0.0], ["H", 0.4933, 0.5923, 5.049, 0.0], ["H", 0.6434, 0.4162, 5.761, 0.0]], "relaxed_in": "r²SCAN+rVV10"}, "bulk_crystal": {"cell": {"a": 7.606, "b": 9.802, "c": 10.322, "alpha": 106.11, "beta": 92.3, "gamma": 98.62}, "sites": [["Cu", "1a", 0, 0, 0], ["Mo", "2i", 0.0072, 0.8996, 0.6148], ["Mo", "2i", 0.3031, 0.1963, 0.6412], ["Mo", "2i", 0.491, 0.077, 0.359], ["C", "2i", 0.1542, 0.7247, 0.8856], ["C", "2i", 0.1705, 0.6103, 0.2955], ["C", "2i", 0.1841, 0.6463, 0.0657], ["C", "2i", 0.2133, 0.6156, 0.9289], ["C", "2i", 0.2186, 0.5393, 0.3855], ["C", "2i", 0.2254, 0.5726, 0.1642], ["C", "2i", 0.3254, 0.461, 0.128], ["C", "2i", 0.373, 0.3959, 0.2229], ["O", "2i", 0.0008, 0.7203, 0.5918], ["O", "2i", 0.0208, 0.0314, 0.2145], ["O", "2i", 0.0471, 0.128, 0.593], ["O", "2i", 0.2542, 0.9568, 0.6191], ["O", "2i", 0.2607, 0.0922, 0.4146], ["O", "2i", 0.2545, 0.1059, 0.0134], ["O", "2i", 0.3096, 0.235, 0.8154], ["O", "2i", 0.3329, 0.3599, 0.6076], ["O", "2i", 0.4264, 0.7451, 0.6201], ["O", "2i", 0.449, 1.0042, 0.187], ["O", "2i", 0.4817, 0.8737, 0.4028], ["N", "2i", 0.0921, 0.8163, 0.9882], ["N", "2i", 0.1091, 0.7668, 0.0957], ["N", "2i", 0.3198, 0.4367, 0.348], ["H", "2i", 0.0778, 0.8281, 0.1859], ["H", "2i", 0.0917, 0.6948, 0.3296], ["H", "2i", 0.1516, 0.7398, 0.7861], ["H", "2i", 0.1803, 0.5627, 0.4878], ["H", "2i", 0.2662, 0.5249, 0.8681], ["H", "2i", 0.2925, 0.1348, 0.9336], ["H", "2i", 0.3567, 0.3882, 0.4186], ["H", "2i", 0.3657, 0.4236, 0.0265], ["H", "2i", 0.3429, 0.0577, 0.0454], ["H", "2i", 0.4538, 0.3122, 0.2038]], "relaxed_in": "r²SCAN+rVV10", "starting_structure": "a measured one from the Crystallography Open Database"}}, "ground_state": {"method": "r²SCAN+rVV10", "program": "dft", "energy_above_hull_meV_per_atom": 165, "magnetic_order": "ferromagnetic", "kind_of_order_is_decided_in_this_method": false}, "notes_on_the_results": {"notes": ["The layer changes its shape when it's freed, with atoms moving by up to 0.9 Å.", "The layer's gap comes out indirect, with its valence top at k = (0.5, −0.5) and its conduction bottom at k = (0, 0.5), but by under 0.1 eV, too little for the method to settle.", "In HSE06, by the DFT code, at the same positions and without spin–orbit coupling, the layer's gap is 3.54 eV. The crystal's gap in HSE06 is 3.92 eV.", "The remaining notes are on the crystal's structure and ground state.", "The magnetic order is undecided, since the lowest states are too close to rank with confidence. The spins lie 7.6 Å or more apart and hardly couple, so they would be paramagnetic at all but the lowest temperatures."]}, "run_times": {"this_property": ["r²SCAN+rVV10 single point, 11 runs (71 atoms, spin-polarised): from 22 s (3×3×3 k-mesh) to 44 s (9 k-points, cell with vacuum) on 16 vCPUs, summing to 5.7 min.", "r²SCAN+rVV10 relaxation in a fixed cell, 6 runs (71 atoms, spin-polarised): from 65 s (3×3×3 k-mesh, 9 steps) to 1.9 min (9 k-points, cell with vacuum, 12 steps) on 16 vCPUs (AMD EPYC), summing to 9.1 min.", "r²SCAN+rVV10 single point with band energies, 2 runs (71 atoms, 9 k-points, spin-polarised, cell with vacuum): 2.5 min (bands at 43 k-points) and 3.3 min (bands at 73 k-points) on 16 vCPUs.", "HSE06 single point with band energies, 2 runs (71 atoms, spin-polarised): 2.1 min (12 k-points, bands at 1 k-point) and 2.2 min (4 k-points, bands at 2 k-points, cell with vacuum) on 32 vCPUs (Intel Xeon).", "Together these used 7.7 vCPU-hours."]}}